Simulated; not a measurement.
{"formula": "Rb3Cd2CrCl9", "space_group": "C2/m", "property": "magnetic ordering temperature, exchange couplings and magnons", "method": {"name": "r²SCAN+U+rVV10 (U = 1 eV on Cr) fit to collinear orders' energies, with a classical Monte Carlo", "program": "The DFT code and UppASD 6.0.2", "known_error": "On oxides and fluorides with a U it was mostly too low, and came within a quarter of the measured ordering temperature for 7 of 9 in our first test but only 1 of 11 in a second, where it gave 0.1 to 2 times the measured one, and it was far too high for a ferromagnetic iodide."}, "notes": ["These values belong to the calculated collinear order, which may well not be the real one, and another order would have others.", "The couplings are from the energies of collinear orders, with the relaxed crystal held. 10 runs were made, in cells of up to 30 atoms. The k-meshes have 24 to 36 points.", "The model leaves out anisotropy, which can hold a collinear order against a small gain.", "The Curie–Weiss temperature is much rougher than an ordering temperature, and can have the wrong sign where couplings compete.", "A coupling's neighbours are the number of such pairs that an atom of its first site has, on average.", "With the same couplings, quantum spins S would have mean-field and Curie–Weiss temperatures (S + 1)/S times as large as these classical ones.", "With a U the couplings and magnons may still be too strong. Classical spins order too low, which can hide that in the temperature.", "The remaining notes are on the crystal's structure and ground state.", "In our tests on five chlorides and bromides, the gap in r²SCAN with a U was up to 1.5 eV too narrow.", "r²SCAN+U+rVV10 can choose the wrong magnetic order, or give one to a crystal that really has none.", "With a U, an order of the d orbitals can distort a crystal far more than it really does."], "caution": "Some of these results are doubtful; see the notes after them.", "structure": {"cell": {"a": 12.662, "b": 7.162, "c": 8.858, "beta": 90.85}, "sites": [["Rb", "2a", 0, 0, 0], ["Rb", "4i", 0.3301, 0, 0.6773], ["Cd", "4i", 0.3368, 0, 0.1748], ["Cr", "2c", 0, 0, 0.5], ["Cl", "2b", 0, 0.5, 0], ["Cl", "4e", 0.25, 0.25, 0], ["Cl", "4i", 0.1874, 0, 0.3591], ["Cl", "8j", 0.0615, 0.2372, 0.6724]], "relaxed_in": "r²SCAN+U+rVV10 (U = 1 eV on Cr)", "starting_structure": "a calculated one from the Alexandria database"}, "values": {"curie_temperature_K": null, "mean_field_temperature_K": null, "curie_weiss_temperature_K": 17, "model_keeps_the_order": false, "magnon_bandwidth_meV": null, "mean_spins_with_what_they_induce_μB": {"Cr": 4.0}, "chief_couplings": [{"pair": "Cr–Cr", "distance_Å": 7.16, "neighbours": 2, "J_meV": -0.15}, {"pair": "Cr–Cr", "distance_Å": 7.27, "neighbours": 4, "J_meV": 1.24}, {"pair": "Cr–Cr", "distance_Å": 8.86, "neighbours": 2, "J_meV": -0.08}]}, "ground_state": {"method": "r²SCAN+U+rVV10", "program": "dft", "energy_above_hull_meV_per_atom": 21, "magnetic_order": "ferromagnetic", "kind_of_order_is_decided_in_this_method": false}, "notes_on_the_results": {"notes": ["They are fitted to E = −Σ J e·e over pairs of unit vectors, so a positive J favours parallel spins. There are 3 couplings, out to 8.9 Å, which take in those of longer bonds. The fit misses the energies by 0.06 meV per spin, where those energies span 5.1 meV per spin. So large a misfit could hide weak couplings that matter, so the results are rough. One of the orders lies 0.18 meV per spin below the calculated order.", "All of one atom's couplings add up to: Cr +4.48 meV.", "Cooled in UppASD, the model ends in another collinear order, 0.17 meV per spin below this order. That gain is 6.9% of the cooled state's energy. In that state the Cr–Cr pairs at 8.86 Å that are parallel in this order have a mean cosine of −1.00.", "In a classical Monte Carlo (UppASD) the cooled state orders at 11 K, against 19 K in mean field. Since that state isn't the collinear order that was calculated, neither of its temperatures is given as a value.", "The remaining notes are on the crystal's structure and ground state.", "The crystal's relaxation began in space group P-3m1 with 15 atoms in the primitive cell, and didn't keep that symmetry.", "The magnetic order is undecided, since the lowest states are too close to rank with confidence.", "The gap depends on the order: in r²SCAN+U+rVV10 and on the same k-points, another state, with opposed spins and no net moment, has a gap that is 0.17 eV wider."]}, "run_times": {"this_property": ["r²SCAN+U+rVV10 single point, 10 runs (30 atoms, spin-polarised): from 13 s (24 k-points) to 45 s (30 k-points) on 16 vCPUs, summing to 4.3 min.", "UppASD, classical Heisenberg Monte Carlo temperature scan with the model's ground state (1 spin and 4 couplings per cell, supercells of some thousands of spins): 25 s on 16 vCPUs (AMD EPYC).", "Together these used 75 vCPU-minutes."]}}